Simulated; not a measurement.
{"material": "amorphous Ge₄₁Ga₁₅Se₂₂Te₂₂", "family": "selector and phase-change alloys", "design": {"base": "Ge", "second": "Te", "second_percent": 22, "third": "Ga", "third_percent": 15, "fourth": "Se", "fourth_percent": 22}, "nominal_atomic_percent": {"Ga": 15.0, "Ge": 41.0, "Se": 22.0, "Te": 22.0}, "method": "One cell of this glass, which learned potentials quenched from the melt and DFT then relaxed. One cell's values scatter about the glass's. The melts were cooled under a load, which was chosen to bring six trial glasses near their measured densities. So fast a quench leaves more disorder than a real glass has, and the composition may really crystallise or unmix. VASP then calculated the cells in r²SCAN+rVV10 at one k-point, without spin. A cell counts as relaxed if no force is over 0.15 eV/Å. A learned potential proposes how the ions follow a strain or a field, and directions in which it slides are pinned. That can leave one cell's modulus a fifth too high. The moduli are Voigt's averages, an upper bound. Neighbours are counted within 0.4 Å of the sum of their covalent radii but not across four-membered rings, and their means are over the atoms. The mean bond length averages each kind of bond's median. The formation energy is from the elements' crystals and molecules, whose runs had their own cutoff and k-meshes, with no correction. The electrons' responses are plain r²SCAN's. The spectrum is of independent electrons on a finer mesh, with the empty bands raised by HSE06's shift. Tauc's line is fitted where α is 100,000 to 400,000 per cm. The index is at 1550 nm, from that spectrum alone. The index leaves out the defects' absorption, below the Tauc gap or under 0.25 eV in r²SCAN. A nearly gapless cell's index can be a fifth from the others'.", "check_against_measurements": {"summary": "Against measurements on chalcogenide films and glasses, this method's mean error, and its root-mean-square error in a change, were: density 3% low and 4% (32 cases, and 1 with no value); Young's modulus 14% low and 20% (32 cases); index 7% high and 11% (18 cases); dielectric constant κ 4% high and 24% (8 cases, and 2 with no value); Tauc gap 22% low and 29% (27 cases). Over amorphous materials of all sorts, they were 1% high and 2% for 50 bond lengths, and 1% high and 13% for 53 coordination numbers. Between like materials the Tauc gap did no better than predicting no change. There were too few cases to judge dielectric constant κ. No formation energy or thermal conductivity was compared.", "properties": {"density": {"bar": "met", "least_change_taken_as_resolved": "10%"}, "Young's modulus": {"bar": "missed, with an error in a change of 20%, against a bar of 13% and 44% for predicting no change", "least_change_taken_as_resolved": "22%"}, "refractive index": {"bar": "missed, with an error in a change of 11%, against a bar of 3.5% and 22% for predicting no change", "least_change_taken_as_resolved": "13%"}, "mean bond length": {"bar": "missed, with an error in a change of 2.7% among films, against a bar of 2% and 22% for predicting no change", "least_change_taken_as_resolved": "4%"}, "mean coordination number": {"bar": "missed, with an error in a change of 13% (15% among films), against a bar of 10% and 69% for predicting no change", "least_change_taken_as_resolved": "17%"}}, "failed": {"Tauc gap, between like materials": "an error in a change of 29%, against a bar of 9% and 24% for predicting no change"}}, "atoms_in_the_cell": {"Ga": 14, "Ge": 39, "Se": 21, "Te": 21}, "density_g_per_cm3": 5.264, "youngs_modulus_gpa": 44.059, "mean_coordination": 3.305, "mean_bond_length_angstrom": 2.574, "formation_energy_ev_per_atom": -0.139, "static_dielectric_constant": 22.935, "refractive_index": 3.977, "tauc_gap_ev": 0.729, "bulk_modulus_gpa": 28.49, "shear_modulus_gpa": 17.734, "electronic_dielectric_constant": 13.062, "hse06_gap_between_levels_at_gamma_ev": 1.001, "failures": [], "structure_from_the_learned_potential": {"cubic_cell_side_angstrom": 13.785, "positions_angstrom": {"Ga": [[2.343, 9.482, 12.139], [11.421, 0.828, 3.578], [12.509, 11.883, 10.839], [4.634, 2.967, 7.402], [4.223, 13.602, 11.748], [0.485, 7.327, 5.914], [6.235, 3.542, 11.274], [5.467, 6.899, 8.839], [11.574, 3.212, 3.68], [2.998, 5.737, 11.612], [0.344, 9.668, 8.103], [12.901, 0.73, 0.043], [7.834, 4.26, 1.592], [1.483, 11.45, 13.246]], "Ge": [[5.467, 10.729, 10.17], [1.8, 6.369, 9.579], [6.801, 6.474, 1.225], [11.78, 4.394, 8.084], [10.585, 10.829, 13.109], [3.492, 9.609, 5.48], [9.554, 1.561, 10.479], [3.411, 12.526, 3.573], [10.15, 8.32, 10.404], [10.475, 8.523, 5.687], [1.955, 8.804, 9.776], [5.669, 5.576, 4.742], [11.071, 11.311, 1.815], [6.616, 1.014, 0.48], [8.897, 11.622, 4.709], [11.255, 10.758, 4.985], [10.067, 0.179, 7.172], [4.157, 2.153, 11.059], [10.205, 6.684, 3.887], [5.702, 13.425, 3.939], [9.277, 0.381, 4.75], [0.263, 3.028, 10.76], [7.706, 13.781, 2.528], [4.568, 5.405, 7.054], [13.725, 4.363, 4.094], [11.713, 5.405, 0.032], [8.613, 9.099, 7.254], [5.548, 13.004, 6.476], [5.317, 11.354, 0.336], [1.041, 13.184, 2.907], [5.116, 1.922, 3.474], [7.032, 2.184, 7.666], [6.818, 3.576, 3.778], [11.023, 11.664, 7.336], [2.049, 5.852, 7.16], [8.804, 7.468, 0.119], [8.169, 2.488, 5.491], [2.169, 3.896, 2.907], [4.351, 7.647, 1.203]], "Se": [[3.053, 2.113, 8.931], [9.783, 5.95, 12.308], [4.585, 2.186, 1.147], [7.783, 2.87, 13.212], [6.56, 13.178, 12.428], [13.226, 6.698, 3.864], [4.184, 9.034, 8.702], [9.499, 10.57, 8.958], [3.22, 12.127, 6.009], [13.182, 11.921, 8.479], [0.323, 13.262, 12.02], [10.946, 0.05, 1.305], [0.89, 1.349, 1.527], [4.814, 9.565, 12.386], [8.052, 0.135, 8.59], [0.927, 9.698, 5.696], [3.333, 12.886, 0.151], [3.556, 12.202, 9.957], [10.368, 12.668, 11.514], [10.302, 4.2, 1.76], [7.858, 7.258, 8.538]], "Te": [[1.961, 7.196, 13.571], [10.857, 8.163, 1.584], [11.692, 1.63, 8.728], [3.068, 2.347, 5.008], [13.281, 5.612, 10.517], [10.128, 4.232, 5.74], [3.66, 10.064, 2.724], [12.138, 7.741, 7.657], [7.329, 7.42, 3.691], [12.451, 9.388, 11.78], [8.162, 3.828, 9.412], [8.398, 9.533, 12.296], [8.191, 11.211, 2.169], [11.935, 2.765, 12.46], [0.155, 10.999, 1.711], [5.613, 6.139, 11.476], [6.773, 10.529, 5.926], [3.455, 6.332, 3.495], [0.361, 3.79, 6.731], [13.39, 13.665, 5.002], [2.373, 3.381, 12.571]]}}, "structure_relaxed_by_dft": {"cubic_cell_side_angstrom": 13.697, "positions_angstrom": {"Ga": [[2.251, 9.439, 12.057], [11.344, 0.889, 3.656], [12.428, 11.835, 10.836], [4.497, 2.893, 7.351], [4.077, 13.479, 11.654], [0.622, 7.404, 5.829], [6.155, 3.47, 11.234], [5.476, 6.813, 8.867], [11.42, 3.293, 3.787], [2.91, 5.691, 11.605], [0.335, 9.706, 8.043], [12.786, 0.758, 0.105], [7.756, 4.227, 1.482], [1.46, 11.344, 13.278]], "Ge": [[5.343, 10.733, 10.081], [1.806, 6.324, 9.51], [6.685, 6.428, 1.147], [11.781, 4.565, 7.996], [10.428, 10.781, 12.996], [3.625, 9.682, 5.557], [9.481, 1.622, 10.394], [3.394, 12.504, 3.566], [10.12, 8.126, 10.396], [10.401, 8.446, 5.601], [1.903, 8.762, 9.696], [5.728, 5.542, 4.727], [11.019, 11.144, 1.83], [6.55, 0.938, 0.355], [8.955, 11.484, 4.607], [11.344, 10.668, 4.992], [9.961, 0.153, 7.223], [4.033, 2.139, 11.044], [10.149, 6.555, 3.842], [5.734, 13.358, 3.71], [9.232, 0.309, 4.81], [0.216, 2.921, 10.661], [7.756, 0.016, 2.361], [4.642, 5.34, 7.041], [13.639, 4.396, 4.045], [11.611, 5.297, 0.071], [8.592, 9.053, 7.235], [5.79, 12.99, 6.221], [5.38, 11.288, 0.262], [0.988, 13.065, 2.982], [5.04, 1.935, 3.357], [6.83, 1.97, 7.561], [6.781, 3.533, 3.694], [11.009, 11.602, 7.354], [2.137, 5.891, 7.091], [8.721, 7.38, 0.071], [8.025, 2.36, 5.429], [2.16, 3.9, 2.868], [4.212, 7.639, 1.194]], "Se": [[2.865, 2.241, 8.944], [9.686, 5.813, 12.179], [4.581, 2.242, 0.997], [7.782, 2.784, 13.057], [6.466, 13.071, 12.142], [13.338, 6.779, 3.754], [4.17, 8.928, 8.644], [9.511, 10.494, 8.943], [3.375, 12.214, 6.074], [13.16, 11.968, 8.507], [0.328, 13.194, 12.053], [10.869, 0.037, 1.372], [0.881, 1.318, 1.6], [4.737, 9.485, 12.283], [7.968, 0.072, 8.663], [1.016, 9.803, 5.668], [3.34, 12.776, 0.225], [3.329, 12.099, 9.868], [10.271, 12.664, 11.398], [10.209, 4.031, 1.73], [7.863, 7.204, 8.542]], "Te": [[1.806, 7.157, 13.514], [10.781, 8.072, 1.522], [11.643, 1.699, 8.607], [2.995, 2.281, 4.928], [13.176, 5.534, 10.382], [9.833, 4.246, 5.774], [3.873, 10.017, 2.766], [12.119, 7.711, 7.565], [7.353, 7.361, 3.633], [12.409, 9.355, 11.767], [7.928, 3.75, 9.253], [8.276, 9.399, 12.107], [8.126, 11.084, 2.095], [11.792, 2.729, 12.371], [0.252, 10.794, 1.855], [5.55, 6.051, 11.494], [6.762, 10.394, 5.796], [3.437, 6.317, 3.586], [0.433, 3.854, 6.662], [13.311, 13.581, 5.101], [2.209, 3.346, 12.558]]}}, "run_times": ["melt and quench on a learned NEP in LAMMPS, and an anneal on PET-MAD-S 1.6, 6 runs (95 to 101 atoms): 1,058 to 1,464 s each on 4 vCPUs (AMD EPYC).", "r²SCAN+rVV10 relaxation in VASP, 6 runs (95 to 101 atoms): 540 to 1,262 s each on 16 vCPUs (AMD EPYC, Intel Xeon).", "r²SCAN response to a field in VASP, 4 runs (95 to 101 atoms): 1,774 to 3,638 s each on 16 vCPUs (AMD EPYC, Intel Xeon).", "r²SCAN+rVV10 force constants in VASP, 4 runs (95 to 101 atoms): 444 to 842 s each on 16 vCPUs (AMD EPYC, Intel Xeon).", "r²SCAN+rVV10 elastic constants in VASP, 6 runs (95 to 101 atoms): 754 to 1,937 s each on 16 vCPUs (AMD EPYC, Intel Xeon).", "HSE06 levels in VASP, 4 runs (95 to 101 atoms): 167 to 275 s each on 16 vCPUs (AMD EPYC, Intel Xeon).", "r²SCAN optical spectrum in VASP, 4 runs (95 to 101 atoms): 379 to 637 s each on 16 vCPUs (AMD EPYC, Intel Xeon)."]}